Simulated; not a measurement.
{"formula": "Mg2FeIrO6", "space_group": "R3", "property": "band gap", "method": {"name": "HSE06, without phonons or spin–orbit coupling", "program": "The DFT code (and the DFT code for the ground state's spin–orbit coupling)", "known_error": "In our tests on 44 magnetic insulators of 3d metals, HSE06 missed the measured gap, mostly an edge of absorption, by 0.7 eV on average, and was usually too wide."}, "notes": ["The least direct gap is taken within one spin.", "HSE06's band edges were sought on its k-mesh, at points where the ground state's bands lie at or near their edges, and where its own levels pointed to a narrower gap. So a place that symmetry doesn't fix is usually taken from those bands, and is only rough.", "HSE06 with spin–orbit coupling isn't set up here for magnets.", "Spin–orbit coupling, which is left out, may change this gap.", "An atomic sphere holds only a third to three quarters of a 4d or 5d ion's spin.", "Coordinates of k are in the reciprocal axes of the conventional cell.", "The remaining notes are on the crystal's structure and ground state.", "The ground state's two gaps alone don't show whether spin–orbit coupling has inverted the bands.", "The magnetic orders were compared without spin–orbit coupling, which is strong on Ir, and can change which is lowest.", "r²SCAN+U can choose the wrong magnetic order, or give one to a crystal that really has none."], "caution": "Some of these results are doubtful; see the notes after them.", "structure": {"cell": {"a": 5.106, "c": 13.697}, "sites": [["Mg", "3a", 0, 0, 0], ["Mg", "3a", 0, 0, 0.4951], ["Fe", "3a", 0, 0, 0.2091], ["Ir", "3a", 0, 0, 0.6997], ["O", "9b", 0.0382, 0.3471, 0.7714], ["O", "9b", 0.0396, 0.6816, 0.2732]], "relaxed_in": "r²SCAN+U (U = 2.5 eV on Fe)", "starting_structure": "a calculated one from the Alexandria database"}, "values": {"band_gap_eV": 1.17, "gap_type": "indirect", "valence_top_at": "near k = (0.18, 0.15, 1.25)", "conduction_bottom_at": "zone-boundary point k = (0.5, 0, 0.5)", "least_direct_gap_eV": 1.38, "least_direct_gap_at": "near k = (0.36, 0.1, 0.83)", "band_gap_with_spin_orbit_eV": null, "sizes_of_the_largest_moments_within_atomic_spheres_μB": {"Fe": 3.93, "Ir": 0.81, "O": 0.17}}, "ground_state": {"method": "r²SCAN+U", "program": "The DFT code, and the DFT code for spin–orbit coupling, in r²SCAN's locally collinear form", "energy_above_hull_meV_per_atom": 64, "band_gap_eV": 0.0, "band_gap_with_spin_orbit_eV": 0.09, "magnetic_order": "ferrimagnetic", "kind_of_order_is_decided_in_this_method": false}, "notes_on_the_results": {"notes": ["Both edges belong to the majority spin.", "HSE06 can hold up moments and open a false gap in a compound of a 4d or 5d metal that is really a metal, as many ruthenates and molybdates are.", "The structure was relaxed as a metal's, since r²SCAN+U leaves it no gap.", "The remaining notes are on the crystal's structure and ground state.", "The magnetic order is undecided, since the states that were compared may fill their orbitals differently.", "A distortion to a lower symmetry strains the crystal by up to 0.6% and shifts atoms by up to 0.04 Å, which is averaged out in the structure that is given.", "The crystal comes out as a metal with its U, which suits insulators: a U favours moments, and an order of charges or orbitals that would open a gap can be missed.", "That build's U acts on slightly different orbitals, and its runs started from the ground state's moments, but not from its filling of the orbitals. The run with the coupling has a gap of 0.09 eV, and the ground state has none without it, where one under 0.05 eV counts as none. The spins' common axis was held where it started, and another may be lower in energy.", "With spin–orbit coupling, Ir's spin density can point many ways within each atom, and r²SCAN has no unique form for that. The run with it takes the locally collinear form, which follows the spin's direction at each point. The gap and Ir's spin can depend strongly on that choice, and on the code. The projected form, which is the DFT code's default and takes only the spin along one axis, tends to give narrower gaps, and the multicollinear form wider ones. None is known to be the most accurate."]}, "run_times": {"this_property": ["HSE06 single point with band energies, 3 runs (10 atoms, 180 k-points, spin-polarised): from 95 s (bands at 12 k-points) to 2.3 min (bands at 14 k-points) on 16 vCPUs (AMD EPYC), summing to 5.5 min."]}}